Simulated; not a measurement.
{"formula": "NaSrYH6", "space_group": "P3", "property": "spin–orbit splittings at the band edges", "method": {"name": "r²SCAN with spin–orbit coupling", "program": "dft", "known_error": "In our tests on 11 semiconductors with no atom heavier than tellurium, r²SCAN's split-off energies were typically 5% under the measured ones (in Carrier and Wei, arXiv:cond-mat/0403409), while its gaps are usually too narrow, and its spin splittings have had only one test against measurement (Sakano et al., arXiv:1205.3005)."}, "notes": ["The bands, and so the gap, were made self-consistent with spin–orbit coupling, with no atom moved.", "Coordinates of k are in the reciprocal axes of the conventional cell.", "The remaining notes are on the crystal's structure and ground state.", "The gap in r²SCAN is typically 20 to 30% too narrow, by our tests."], "structure": {"cell": {"a": 6.008, "c": 3.6}, "sites": [["Na", "1a", 0, 0, 0], ["Sr", "1b", "1/3", "2/3", 0.1901], ["Y", "1c", "2/3", "1/3", 0.6775], ["H", "3d", 0.0528, 0.6781, 0.6863], ["H", "3d", 0.4196, 0.1148, 0.176]], "relaxed_in": "r²SCAN", "starting_structure": "a calculated one, made by putting other elements into a structure from the Materials Project or the Crystallography Open Database and relaxing it with the learned potential PET-OMat"}, "values": {"r²SCAN_gap_without_the_coupling_eV": 3.51, "r²SCAN_gap_with_the_coupling_eV": 3.51, "valence_top_at": "M", "conduction_bottom_at": "near k = (0.33, 0.33, 0.32)", "valence_spin_splitting_meV": 0, "valence_spin_splitting_coefficient_α_eV_Å": 0.05, "conduction_spin_splitting_meV": 7}, "ground_state": {"method": "r²SCAN", "program": "dft", "energy_above_hull_meV_per_atom": 0, "magnetic_order": "none"}, "notes_on_the_results": {"notes": ["Without the coupling, neither edge is a threefold level that lies clear of the other bands, so no split-off energy is given.", "Spins at the valence edge: the band's two branches lie within 1 meV of each other. Near M they part by 2αk, with a linear coefficient α of 0.05 eV Å roughly along [2 1 0], under 0.05 along [0 0 1], and next to nothing at right angles to both. The spins turn the opposite way to k as k goes round the point, in Dresselhaus's pattern. Their component along any one axis makes up at most 78% of their squared length, with each direction of k weighted by its splitting squared. Rashba's pattern makes up 9% of the spins' squared length, with the same weights.", "Spins at the conduction edge: the band's two branches lie 7.2 meV apart. The edge is a valley away from the k-points at which time reversal makes them meet, so it has no linear coefficient."]}, "run_times": {"this_property": ["r²SCAN+SOC single point with band energies (9 atoms, 112 k-points, with a search for the band edges over many further k-points): 6 s on 16 vCPUs (Intel Xeon)."]}}